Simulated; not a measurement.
{"formula": "Zr3Ti2Al3", "space_group": "P6_3/mcm", "property": "electric field gradients and quadrupole couplings", "method": {"name": "r²SCAN", "program": "dft", "known_error": "In our tests on 74 crystals, none a known magnet or with a U, 83 quadrupole couplings lay typically 10% from the measured ones, but small ones can be far off, and in four salts with nearly degenerate d orbitals Fe's Mössbauer splittings were mostly 1.6 to 3 times too large."}, "notes": ["The gradients are for atoms at rest. Vzz is the tensor's principal value of largest size. A coupling is the size of eQVzz/h, for the isotope's tabulated quadrupole moment Q (Stone, IAEA, INDC(NDS)-0833, 2021).", "The gradients are those of the magnetic state, whose order, uneven filling of the orbitals or slight distortion can give a site a gradient or an asymmetry that the structure's symmetry forbids. Where it makes a site's atoms differ, the largest is given. An NQR line leaves out the hyperfine field of that order, which would split it.", "The remaining notes are on the crystal's structure and ground state.", "r²SCAN can give a metal moments that are too large, or that the real one lacks, and can choose the wrong order."], "caution": "Some of these results are doubtful; see the notes after them.", "values": {"sites": {"Zr": {"Vzz_1e21_V_per_m2": -4.95, "asymmetry": 0.29, "isotope": "91Zr", "quadrupole_coupling_size_MHz": 21.1, "highest_NQR_line_MHz": 6.22}, "Ti": {"Vzz_1e21_V_per_m2": -1.47, "asymmetry": 0.04, "isotope": "49Ti", "quadrupole_coupling_size_MHz": 8.76, "highest_NQR_line_MHz": 1.88}, "Al": {"Vzz_1e21_V_per_m2": 1.82, "asymmetry": 0.17, "Vzz_axis": "along c", "isotope": "27Al", "quadrupole_coupling_size_MHz": 6.46, "highest_NQR_line_MHz": 1.93}}}, "structure": {"cell": {"a": 8.091, "c": 5.424}, "sites": [["Zr", "6g", 0.2395, 0, 0.25], ["Ti", "4d", "1/3", "2/3", 0], ["Al", "6g", 0.595, 0, 0.25]], "relaxed_in": "r²SCAN", "starting_structure": "a calculated one, made by putting other elements into a structure from the Materials Project or the Crystallography Open Database and relaxing it with the learned potential PET-OMat"}, "ground_state": {"method": "r²SCAN", "program": "dft", "energy_above_hull_meV_per_atom": 30, "magnetic_order": "antiferromagnetic"}, "notes_on_the_results": {"notes": ["By Löwdin's projections, Al's p orbital along the axis of Vzz holds 0.80 electrons, and the two across it 0.92 each on average. These counts move charge from anions to cations, so they compare only between sites with like neighbours, and to about 0.03 electron. In our tests an imbalance of under 0.2 electron followed the gradient poorly.", "At Zr and Ti, a coarser mesh of k-points may change the gradient by up to a quarter, or by 0.04 × 10²¹ V/m² where it is small."]}, "run_times": {"this_property": ["r²SCAN single point with electric field gradients, 2 runs (32 atoms, spin-polarised): 50 s (108 k-points) and 65 s (180 k-points) on 16 vCPUs (AMD EPYC).", "r²SCAN single point (32 atoms, 162 k-points, spin-polarised): 98 s on 16 vCPUs (AMD EPYC).", "Together these used 57 vCPU-minutes."]}}